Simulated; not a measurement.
{"series": "Scattering at the faces of Mo (bcc), with a thin quenched layer of Si3N4", "what_changes": "the face", "about": "These values are gathered from the members' own records, and the series may have further members that aren't given here. A pair of members is compared in the methods that have both. The methods disagree on it if two put it in opposite orders, each by more than any stated margin, and it's otherwise too close to tell if one is within that margin. Signs are counted likewise. A percentage is null where the mean size is within the margin. Agreement between methods doesn't show that they're right.", "quantities": [{"quantity": "drift_lost", "methods_and_checks": ["Plane-wave PAW DFT in the DFT code gave the probabilities with which the face reflects each Bloch state at the Fermi level of a half-infinite crystal into each other one. Boltzmann's equation then gave what that costs a current along the face, with the crystal's own band velocities and one mean free path for all states. Nothing is fitted. Structures were relaxed in r²SCAN (with rVV10 under a sheet), in cells about 1 nm wide, but for steps and ordered layers. A learned potential first relaxed any defects and roughness, and annealed or melted any cover that was laid at random, which may have ordered. All methods share those structures. Faces and their endings were chosen by their geometry, and not by their energies. drift_lost is 0 for a face that keeps every electron's velocity along it, and 1 for a diffuse one, and it passes 1 where electrons are turned back. One minus it is the specularity that gives a thick film the same resistivity under Fuchs' boundary condition on this crystal's own Fermi surface. That isn't the one that the free-electron formula would fit, nor the share that keeps its wavevector. The added resistivity times the thickness is for one such face on a film that is much thicker than the mean free path, and doesn't depend on that path. Both are means over the current's directions in the face, unless one is named. A point defect's cross-section is the rise in drift_lost over the flat bare face's, times the area for each defect. The atoms are frozen. Left out are roughness on scales beyond the cell, any conduction by surface states or by a covering layer itself, collisions while an electron lingers at the face, and a thin film's own quantised bands. This method missed its lab check. The main method differed from 14 measured rises in resistivity of thin single-crystal films, of 6 elemental metals, by a factor of 1.8 on average (all too low), with a guessed roughness or cover and the other face diffuse. In the one magnet it was over fourfold too low. It differed from 12 measured effects of covering or roughening a face by a factor of 2.0 on average, and on differences between one metal's covers did hardly better than predicting none. Nearly all of those measurements are from one laboratory. No compound has a firm check. Earlier calculations of scattering at faces missed too. For adsorbates in eight small cells, a cutoff of 570 eV, a thicker slab and a denser self-consistent mesh each moved drift_lost by at most 1.5%, four times the summed k-points by at most 3% (but one bare face's by 7%), and a deeper and finer relaxation by at most 6%. Cells 1.5 times as wide moved it by at most 3% for four rough faces and by +13% for an oxidised one, and raised four lone adsorbates' cross-sections by 0 to 23%. A smearing of 0.2 eV can itself change a face's reflections. Quantum wave packets, in tight-binding models fitted to DFT, were run on wide unrelaxed films 4 to 10 nm thick, with a lifetime of 15 fs. Their rise over the bulk's resistivity was the following multiple of this model's for the same finite film: 1.07 to 1.4 for rough Cu(111) and Cu(100), 1.4 to 1.6 for rough Rh(111), 1.6 to 2.4 for rough Mo(100), 0.8 to 0.9 for flat Cu(111), 1.2 to 1.3 for flat Rh(111), and 1.6 to 1.9 for flat Mo(100). On flat Cu(100) they gave a rise of 2 to 4%, where this model gives under 0.5%."], "members": [{"member": "Mo(110)", "r²SCAN": 0.733, "PBEsol": 0.756, "LAK": 0.734}, {"member": "Mo(100)", "note": "In this cell the flat bare face is reconstructed, with its outermost atoms 0.25 Å rms off the crystal's period. It may differ in another cell or when warm.", "r²SCAN": 0.764, "PBEsol": 0.765, "LAK": 0.769}, {"member": "Mo(211)", "r²SCAN": 0.737, "PBEsol": 0.754, "LAK": 0.738}], "agreement": {"margin": 0.02, "all methods": {"on_each_member's_sign": {"agree": 3, "disagree": 0}, "on_each_pair's_order": {"agree": 0, "disagree": 0, "too_close_to_tell": 3}}, "PBEsol against r²SCAN": {"on_each_member's_sign": {"agree": 3, "disagree": 0}, "on_each_pair's_order": {"agree": 0, "disagree": 0, "too_close_to_tell": 3}, "mean_difference": 0.0137, "mean_absolute_difference_as_percent_of_the_mean_size": 1.8, "mean_absolute_difference_in_changes_between_members_as_percent_of_their_mean_size": 71.0}, "LAK against r²SCAN": {"on_each_member's_sign": {"agree": 3, "disagree": 0}, "on_each_pair's_order": {"agree": 2, "disagree": 0, "too_close_to_tell": 1}, "mean_difference": 0.00233, "mean_absolute_difference_as_percent_of_the_mean_size": 0.3, "mean_absolute_difference_in_changes_between_members_as_percent_of_their_mean_size": 12.9}}}, {"quantity": "one face's added resistivity times the film's thickness, in µΩ cm nm", "methods_and_checks": ["Plane-wave PAW DFT in the DFT code gave the probabilities with which the face reflects each Bloch state at the Fermi level of a half-infinite crystal into each other one. Boltzmann's equation then gave what that costs a current along the face, with the crystal's own band velocities and one mean free path for all states. Nothing is fitted. Structures were relaxed in r²SCAN (with rVV10 under a sheet), in cells about 1 nm wide, but for steps and ordered layers. A learned potential first relaxed any defects and roughness, and annealed or melted any cover that was laid at random, which may have ordered. All methods share those structures. Faces and their endings were chosen by their geometry, and not by their energies. drift_lost is 0 for a face that keeps every electron's velocity along it, and 1 for a diffuse one, and it passes 1 where electrons are turned back. One minus it is the specularity that gives a thick film the same resistivity under Fuchs' boundary condition on this crystal's own Fermi surface. That isn't the one that the free-electron formula would fit, nor the share that keeps its wavevector. The added resistivity times the thickness is for one such face on a film that is much thicker than the mean free path, and doesn't depend on that path. Both are means over the current's directions in the face, unless one is named. A point defect's cross-section is the rise in drift_lost over the flat bare face's, times the area for each defect. The atoms are frozen. Left out are roughness on scales beyond the cell, any conduction by surface states or by a covering layer itself, collisions while an electron lingers at the face, and a thin film's own quantised bands. This method missed its lab check. The main method differed from 14 measured rises in resistivity of thin single-crystal films, of 6 elemental metals, by a factor of 1.8 on average (all too low), with a guessed roughness or cover and the other face diffuse. In the one magnet it was over fourfold too low. It differed from 12 measured effects of covering or roughening a face by a factor of 2.0 on average, and on differences between one metal's covers did hardly better than predicting none. Nearly all of those measurements are from one laboratory. No compound has a firm check. Earlier calculations of scattering at faces missed too. For adsorbates in eight small cells, a cutoff of 570 eV, a thicker slab and a denser self-consistent mesh each moved drift_lost by at most 1.5%, four times the summed k-points by at most 3% (but one bare face's by 7%), and a deeper and finer relaxation by at most 6%. Cells 1.5 times as wide moved it by at most 3% for four rough faces and by +13% for an oxidised one, and raised four lone adsorbates' cross-sections by 0 to 23%. A smearing of 0.2 eV can itself change a face's reflections. Quantum wave packets, in tight-binding models fitted to DFT, were run on wide unrelaxed films 4 to 10 nm thick, with a lifetime of 15 fs. Their rise over the bulk's resistivity was the following multiple of this model's for the same finite film: 1.07 to 1.4 for rough Cu(111) and Cu(100), 1.4 to 1.6 for rough Rh(111), 1.6 to 2.4 for rough Mo(100), 0.8 to 0.9 for flat Cu(111), 1.2 to 1.3 for flat Rh(111), and 1.6 to 1.9 for flat Mo(100). On flat Cu(100) they gave a rise of 2 to 4%, where this model gives under 0.5%."], "members": [{"member": "Mo(110)", "r²SCAN": 7.72, "PBEsol": 7.75, "LAK": 7.99}, {"member": "Mo(100)", "note": "In this cell the flat bare face is reconstructed, with its outermost atoms 0.25 Å rms off the crystal's period. It may differ in another cell or when warm.", "r²SCAN": 9.78, "PBEsol": 9.37, "LAK": 10.34}, {"member": "Mo(211)", "r²SCAN": 8.45, "PBEsol": 8.4, "LAK": 8.75}], "agreement": {"margin": 0.3, "all methods": {"on_each_member's_sign": {"agree": 3, "disagree": 0}, "on_each_pair's_order": {"agree": 3, "disagree": 0}}, "PBEsol against r²SCAN": {"on_each_member's_sign": {"agree": 3, "disagree": 0}, "on_each_pair's_order": {"agree": 3, "disagree": 0}, "mean_difference": -0.143, "mean_absolute_difference_as_percent_of_the_mean_size": 1.9, "mean_absolute_difference_in_changes_between_members_as_percent_of_their_mean_size": 21.4}, "LAK against r²SCAN": {"on_each_member's_sign": {"agree": 3, "disagree": 0}, "on_each_pair's_order": {"agree": 3, "disagree": 0}, "mean_difference": 0.377, "mean_absolute_difference_as_percent_of_the_mean_size": 4.4, "mean_absolute_difference_in_changes_between_members_as_percent_of_their_mean_size": 14.1}}}]}